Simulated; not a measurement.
{"material": "amorphous SiO₂/largely crystalline HfO₂ with an oxide layer of 75% Ga and 25% Sn", "family": "dipole layers between amorphous silica and largely crystalline hafnia", "design": {"dopant": "Ga", "codopant": "Sn", "share": 25}, "added_cations_1e14_per_cm2": {"Ga": 5.44, "Sn": 1.81}, "method": "Learned potentials made this structure. NEP89 quenched the two films, and PET-MAD relaxed them, and then, with every mass set to 25 u, melted the middle of the stack at 5000 K, held it at 3200 K for 4.5 ps, cooled it to 1400 K in 9 ps and then to 100 K, and relaxed it. r²SCAN at 500 eV (PAW, Γ point, dipole correction) then relaxed it for up to 12 steps, towards 0.12 eV/Å. Atoms tagged 0 stayed where the potentials put them, and those tagged 2 moved as one body. The undoped stacks' and crystalline oxides' values were calculated beforehand in the DFT code, with the same PAW files. A threshold shift is the vacuum step of a blank, which is the same stack with a layer of HfO₂, less this stack's.", "check_against_measurements": "This method missed its check: for six elements, differences between mean shifts were 0.32 V off, where 0.25 was allowed and predicting no change gives 0.44. That supports a large change's direction, and not its size. The other quantities are unchecked. No measured shift was compared for Ga. No measured shift was compared for Sn.", "limits": "There is no silicon channel, gate metal or fixed charge, and the layer was put at the interface by hand. The potentials have no explicit long-range electrostatics. PET-MAD's energies favour large dipoles more than r²SCAN's do, so it probably exaggerates differences between layers. The slab's free faces can set its gap. The melt's height is fixed by an assumed volume for each oxide, which the added thickness mostly repeats.", "note": "This is one small glass. Its step scatters from glass to glass by 0.6 to 1.2 V, depending on the layer, so only the mean of many is a prediction. A state's shares are as the DFT code divides it among the atoms, and another division would give other shares.", "zero_of_the_shifts": "The blank only adds HfO₂ to HfO₂, which should shift nothing, yet its vacuum step lies 0.26 ± 0.05 V from that of the stack with no layer, for an unknown cause. So the zero of these shifts is unsure by about that much, and those from the blank were mostly more negative than the measured ones.", "threshold_shift_of_all_cells_V": {"mean": 0.078, "standard_error": 0.067, "cells": 119, "mean_from_the_stack_with_no_layer": 0.344}, "r2SCAN": {"vacuum_step_hafnia_less_silica_eV": -2.284, "slab_gap_eV": 3.339, "highest_filled_state_shares": {"O": 0.95, "Si": 0.0, "Hf": 0.05, "Sn": 0.0, "Ga": 0.0}, "lowest_empty_state_shares": {"O": 0.57, "Si": 0.02, "Hf": 0.05, "Sn": 0.22, "Ga": 0.14}, "threshold_shift_V": 0.507, "largest_force_left_eV_per_angstrom": 0.104, "dopants": {"Ga": {"effective_coordination_number": 4.17, "oxygen_bond_angstrom": 1.878, "share_of_its_oxygens_on_Si": 0.29, "share_of_its_oxygens_on_Hf": 0.62}, "Sn": {"effective_coordination_number": 4.96, "oxygen_bond_angstrom": 2.034, "share_of_its_oxygens_on_Si": 0.33, "share_of_its_oxygens_on_Hf": 0.22}}, "Si_O_Si_bridges": 43, "oxygens_on_one_Si": 10, "O_O_bonds": 0}, "structure_from_the_learned_potentials": {"cell_angstrom": [10.5, 10.5, 29.0], "elements": "O O Si O Si Si Si O O O O Si O O O O O O O Si O Si O Si O Si Si O O Si O Si O O O O O Si O O Si O Si Si O O Si O O O O Si Si O O O Si O Si O O O O O O O O Si O Si Si O O O O O Hf O O Hf Hf Hf O O Hf O O O O O Hf O O Hf Hf Hf Hf O O O O O Hf O Hf O O O Hf O O O O O O O Hf Hf Hf Hf Hf O Hf Hf O O O O O O Hf O O Hf O O O Hf O O Hf O O O Sn Ga O O Ga O O O O Ga O O Ga Ga Sn O O O O Ga O", "tags": "101011100100100101101010100100100100001110111010000001001110011101100010112121111111211222211212121111211221211222221111112121111111211112211111111111111111111111111", "positions_angstrom": [[3.631, 1.244, 9.865], [4.858, 1.587, 7.531], [4.938, 6.845, 9.403], [4.294, 5.002, 6.609], [0.779, 3.561, 11.16], [2.826, 1.137, 11.27], [2.32, 8.736, 12.429], [9.667, 4.363, 6.014], [8.791, 8.791, 8.157], [1.548, 2.132, 11.119], [9.619, 6.216, 7.677], [8.195, 3.984, 6.635], [4.138, 5.775, 10.275], [8.882, 0.385, 5.063], [7.023, 5.058, 6.278], [10.243, 3.592, 9.924], [2.601, 3.229, 5.798], [2.456, 10.052, 11.485], [7.776, 2.613, 10.465], [2.325, 1.642, 5.899], [0.751, 8.494, 12.787], [7.65, 1.052, 5.908], [6.245, 8.946, 12.687], [9.894, 7.629, 8.414], [6.188, 9.03, 15.553], [5.708, 5.776, 6.866], [1.197, 8.036, 6.138], [8.758, 10.191, 14.561], [0.794, 8.129, 7.735], [0.125, 5.529, 6.583], [5.482, 8.114, 10.261], [8.999, 10.402, 8.163], [2.305, 1.253, 7.502], [2.839, 7.316, 11.849], [0.942, 1.291, 5.156], [7.701, 0.554, 7.46], [5.988, 5.991, 8.454], [3.509, 1.893, 8.408], [6.885, 10.443, 10.631], [9.38, 6.684, 12.585], [3.091, 5.721, 11.505], [0.524, 9.231, 5.285], [6.608, 8.896, 11.117], [2.861, 9.833, 15.281], [1.745, 4.874, 11.085], [8.339, 3.732, 8.231], [0.093, 7.223, 13.54], [3.242, 3.494, 8.418], [4.696, 9.592, 6.974], [5.389, 7.23, 6.205], [7.774, 2.646, 5.856], [4.857, 0.524, 6.273], [4.173, 8.086, 6.882], [8.338, 5.285, 10.531], [3.883, 7.493, 8.376], [3.593, 0.827, 5.29], [8.644, 3.84, 9.805], [3.839, 4.876, 12.626], [8.927, 6.736, 11.012], [1.544, 5.079, 7.243], [6.196, 0.616, 5.375], [10.362, 3.563, 12.504], [3.696, 1.684, 12.511], [10.091, 7.236, 9.982], [0.556, 6.672, 5.517], [9.192, 0.507, 9.652], [2.15, 3.483, 14.615], [10.387, 0.167, 5.642], [2.803, 8.039, 6.022], [2.924, 4.26, 7.013], [8.109, 1.036, 10.759], [10.269, 0.291, 7.253], [10.016, 2.627, 19.073], [9.855, 5.229, 15.866], [6.135, 4.333, 22.114], [10.424, 2.215, 15.022], [1.86, 6.08, 23.091], [3.455, 4.081, 19.301], [0.78, 8.495, 17.355], [2.478, 5.842, 18.927], [9.922, 9.581, 16.116], [5.376, 2.404, 18.716], [2.278, 2.836, 17.133], [8.517, 7.85, 21.149], [9.546, 0.831, 22.868], [8.613, 0.779, 21.147], [5.803, 0.971, 17.157], [6.134, 0.833, 22.121], [8.332, 2.581, 23.215], [3.19, 7.831, 23.052], [7.023, 6.085, 21.496], [4.694, 3.242, 14.873], [1.038, 0.742, 18.636], [1.861, 9.577, 23.094], [4.053, 7.865, 21.169], [7.024, 2.582, 21.496], [1.818, 2.596, 19.134], [8.33, 6.075, 23.211], [7.691, 6.227, 19.492], [8.312, 3.693, 14.441], [2.479, 2.49, 21.173], [3.042, 9.112, 13.849], [9.547, 4.331, 22.856], [3.465, 8.853, 16.389], [6.18, 5.502, 18.226], [3.186, 0.829, 23.042], [0.109, 2.573, 22.152], [5.092, 6.2, 20.51], [7.024, 9.583, 21.499], [8.605, 4.301, 21.035], [2.69, 6.013, 21.198], [8.329, 9.577, 23.221], [0.108, 6.078, 22.155], [0.108, 9.577, 22.164], [6.133, 7.833, 22.122], [0.821, 4.326, 23.928], [4.219, 4.382, 21.236], [4.053, 0.762, 21.211], [6.822, 9.654, 17.441], [9.389, 4.556, 19.142], [3.587, 4.528, 16.187], [5.226, 3.746, 17.24], [9.546, 7.831, 22.864], [8.849, 7.897, 19.079], [3.188, 4.333, 23.04], [10.087, 6.421, 18.433], [3.665, 1.268, 19.192], [2.503, 9.655, 21.11], [7.536, 9.585, 19.406], [1.878, 5.706, 16.977], [4.935, 7.439, 16.155], [5.053, 9.563, 20.657], [0.82, 0.831, 23.938], [9.154, 0.85, 19.168], [7.223, 1.814, 19.437], [6.629, 1.141, 14.326], [0.972, 4.525, 19.384], [1.86, 2.578, 23.089], [0.819, 7.825, 23.936], [8.021, 4.312, 17.689], [1.541, 9.383, 19.038], [6.157, 4.102, 19.625], [10.148, 9.37, 19.589], [5.008, 2.509, 20.908], [0.193, 4.2, 14.325], [5.248, 1.612, 15.491], [4.045, 6.056, 15.093], [6.666, 6.002, 16.214], [3.661, 3.276, 13.347], [8.755, 0.377, 17.249], [10.215, 7.774, 15.069], [2.84, 7.808, 19.367], [7.888, 7.945, 10.914], [6.949, 9.797, 14.07], [1.308, 10.436, 15.555], [8.514, 8.41, 17.134], [0.338, 6.669, 16.639], [8.014, 4.796, 15.896], [8.627, 1.751, 14.063], [3.516, 0.848, 15.315], [8.699, 0.989, 12.26], [5.911, 7.94, 17.938], [4.239, 6.026, 17.675], [1.738, 1.864, 15.648], [1.044, 5.959, 13.835]]}, "structure_after_r2SCAN": {"cell_angstrom": [10.5, 10.5, 29.0], "elements": "O O Si O Si Si Si O O O O Si O O O O O O O Si O Si O Si O Si Si O O Si O Si O O O O O Si O O Si O Si Si O O Si O O O O Si Si O O O Si O Si O O O O O O O O Si O Si Si O O O O O Hf O O Hf Hf Hf O O Hf O O O O O Hf O O Hf Hf Hf Hf O O O O O Hf O Hf O O O Hf O O O O O O O Hf Hf Hf Hf Hf O Hf Hf O O O O O O Hf O O Hf O O O Hf O O Hf O O O Sn Ga O O Ga O O O O Ga O O Ga Ga Sn O O O O Ga O", "tags": "101011100100100101101010100100100100001110111010000001001110011101100010112121111111211222211212121111211221211222221111112121111111211112211111111111111111111111111", "positions_angstrom": [[3.627, 1.177, 9.843], [4.858, 1.587, 7.531], [4.928, 6.818, 9.4], [4.294, 5.002, 6.609], [0.807, 3.432, 11.12], [2.828, 0.987, 11.243], [2.346, 8.585, 12.437], [9.667, 4.363, 6.014], [8.791, 8.791, 8.157], [1.555, 1.992, 11.108], [9.619, 6.216, 7.677], [8.195, 3.984, 6.635], [4.162, 5.709, 10.262], [8.882, 0.385, 5.063], [7.023, 5.058, 6.278], [10.259, 3.476, 9.898], [2.601, 3.229, 5.798], [2.451, 9.899, 11.476], [7.806, 2.535, 10.484], [2.325, 1.642, 5.899], [0.8, 8.321, 12.877], [7.65, 1.052, 5.908], [6.218, 8.841, 12.706], [9.894, 7.629, 8.414], [6.28, 8.637, 15.582], [5.708, 5.776, 6.866], [1.197, 8.036, 6.138], [8.82, 9.893, 14.584], [0.794, 8.129, 7.735], [0.125, 5.529, 6.583], [5.477, 8.067, 10.275], [8.999, 10.402, 8.163], [2.305, 1.253, 7.502], [2.845, 7.159, 11.865], [0.942, 1.291, 5.156], [7.701, 0.554, 7.46], [5.988, 5.991, 8.454], [3.509, 1.893, 8.408], [6.91, 10.358, 10.665], [9.43, 6.545, 12.566], [3.111, 5.577, 11.48], [0.524, 9.231, 5.285], [6.614, 8.815, 11.142], [2.937, 9.569, 15.31], [1.769, 4.746, 11.03], [8.339, 3.732, 8.231], [0.141, 7.001, 13.546], [3.242, 3.494, 8.418], [4.696, 9.592, 6.974], [5.389, 7.23, 6.205], [7.774, 2.646, 5.856], [4.857, 0.524, 6.273], [4.173, 8.086, 6.882], [8.382, 5.207, 10.523], [3.883, 7.493, 8.376], [3.593, 0.827, 5.29], [8.664, 3.76, 9.801], [3.839, 4.688, 12.59], [8.951, 6.658, 11.004], [1.544, 5.079, 7.243], [6.196, 0.616, 5.375], [10.407, 3.434, 12.472], [3.693, 1.492, 12.506], [10.091, 7.226, 9.983], [0.556, 6.672, 5.517], [9.21, 0.462, 9.662], [2.203, 3.233, 14.652], [10.387, 0.167, 5.642], [2.803, 8.039, 6.022], [2.924, 4.26, 7.013], [8.131, 0.956, 10.779], [10.269, 0.291, 7.253], [10.008, 2.222, 19.114], [9.909, 4.9, 15.879], [6.139, 3.859, 22.144], [10.496, 1.922, 14.972], [1.864, 5.605, 23.121], [3.478, 3.623, 19.338], [0.868, 8.124, 17.35], [2.524, 5.4, 18.956], [9.982, 9.232, 16.137], [5.374, 1.952, 18.749], [2.252, 2.446, 17.184], [8.513, 7.386, 21.18], [9.549, 0.357, 22.899], [8.63, 0.307, 21.179], [5.826, 0.576, 17.182], [6.138, 0.359, 22.152], [8.335, 2.106, 23.246], [3.194, 7.357, 23.083], [7.027, 5.611, 21.526], [4.748, 2.98, 14.838], [0.981, 0.319, 18.79], [1.864, 9.103, 23.125], [4.066, 7.391, 21.216], [7.028, 2.108, 21.527], [1.798, 2.184, 19.165], [8.333, 5.601, 23.242], [7.706, 5.763, 19.524], [8.367, 3.39, 14.434], [2.489, 2.039, 21.208], [3.113, 8.94, 13.838], [9.551, 3.857, 22.886], [3.551, 8.545, 16.377], [6.213, 5.033, 18.232], [3.19, 0.355, 23.072], [0.113, 2.099, 22.183], [5.096, 5.72, 20.558], [7.028, 9.109, 21.53], [8.614, 3.846, 21.066], [2.697, 5.552, 21.236], [8.333, 9.103, 23.252], [0.112, 5.604, 22.186], [0.112, 9.103, 22.194], [6.137, 7.359, 22.153], [0.824, 3.852, 23.959], [4.215, 3.901, 21.281], [4.058, 0.295, 21.244], [6.879, 9.283, 17.469], [9.405, 4.14, 19.166], [3.614, 4.183, 16.188], [5.23, 3.278, 17.24], [9.55, 7.357, 22.895], [8.831, 7.457, 19.099], [3.192, 3.859, 23.071], [10.101, 6.024, 18.44], [3.661, 0.783, 19.225], [2.513, 9.186, 21.151], [7.569, 9.164, 19.444], [1.908, 5.32, 17.014], [4.99, 7.087, 16.205], [5.061, 9.089, 20.697], [0.824, 0.357, 23.968], [9.218, 0.398, 19.221], [7.228, 1.352, 19.491], [6.702, 0.856, 14.454], [0.982, 4.115, 19.413], [1.863, 2.104, 23.119], [0.823, 7.351, 23.966], [8.072, 3.893, 17.684], [1.586, 8.955, 19.08], [6.192, 3.635, 19.632], [10.202, 8.848, 19.623], [5.017, 2.044, 20.932], [0.252, 3.94, 14.31], [5.296, 1.383, 15.556], [4.079, 5.73, 15.139], [6.693, 5.603, 16.261], [3.716, 3.087, 13.316], [8.796, 0.0, 17.301], [10.224, 7.464, 15.09], [2.855, 7.356, 19.404], [7.88, 7.842, 10.973], [6.992, 9.514, 14.137], [1.371, 10.124, 15.621], [8.581, 8.052, 17.168], [0.388, 6.325, 16.676], [8.075, 4.449, 15.907], [8.671, 1.453, 14.108], [3.571, 0.591, 15.372], [8.75, 0.853, 12.268], [5.972, 7.562, 17.974], [4.286, 5.606, 17.715], [1.775, 1.564, 15.632], [1.075, 5.72, 13.827]]}, "run_times": ["melt and quench of 2 cells with the learned potential PET-MAD, 64 runs (165 atoms): 4,170 to 7,216 s each on 4 vCPUs (AMD EPYC).", "r²SCAN relaxation, 128 runs (165 atoms): 129 to 1,462 s each on 16 vCPUs (AMD EPYC, Intel Xeon).", "HSE06 single point, 4 runs (165 atoms): 573 to 1,313 s each on 16 vCPUs (AMD EPYC, Intel Xeon)."]}